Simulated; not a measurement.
{"material": "TiNi₃ on Si(111)", "family": "metallic compounds on silicon and germanium", "design": {"semiconductor": "Si", "face": "(111)", "contact": "TiNi3"}, "name": "TiNi₃ on Si(111)", "semiconductor": "Si", "semiconductor_face": "(111)", "contact": "TiNi3", "contact_structure": "relaxed from COD 1010452", "contact_space_group": "P6_3/mmc", "spin": "none, so any magnetic order is left out", "terminating_element": null, "segregated_element": null, "method": "Periodic cells of alternating semiconductor and contact, each with two interfaces and its own orientation of the contact, which takes the strain. The learned potential PET-MAD chose each cell's endings and arrangement. Our DFT code then relaxed all but the semiconductor's middle in r²SCAN (PAW, 480 eV). A barrier joins r²SCAN's Fermi level to the bulk's HSE06 band edges through the electrostatic potential in that middle, with spin–orbit coupling in the valence edge. It and the interface energy are means of the cell's two interfaces. The interface energy is against the bulk semiconductor and the strained contact, whose strain energy is the learned potential's, at the chemical potentials given, and against the pure element for any added atoms. A relaxation has settled once its forces are under 0.12 eV/Å and the next step promises under 0.03 eV, or once they are under 0.35 eV/Å and two steps have gained under 0.03 eV.", "check_against_measurements": {"summary": "This method failed its comparison with measurements on such contacts. Against published barriers of 12 compound contacts on Si and Ge, half of them sputtered nitrides and most with one reading, it was 0.30 eV off (root mean square). The difference between two contacts was 0.36 eV off, which is worse than the 0.26 eV of predicting none, and had the right sign in only 7 of 18 pairs that differ by 0.2 eV or more. Three of the nitrides, including the worst miss, had an amorphous layer at the interface, which the calculation lacks, but it fails without them too. SiGe and interface energies are unchecked. So these values are this method's, and aren't known to be a real contact's.", "properties": {}}, "notes": ["every interface is clean and at 0 K; the search lets the outer 3 to 4 Å of each crystal mix, which for a reactive metal can take up most or all of the contact, as that may be only 11 Å thick", "the search is short and can miss the lowest arrangement, and the barriers have no image lowering or band bending", "the k-mesh is shifted to leave out the zone's centre, so states at a band's very edge aren't sampled; a negative barrier means that the Fermi level lies in the band, and its size is rough", "VASP supplied the band edges' small steps from the k-mesh to the true extrema, and the spin–orbit shift"], "caution": "Some of these results are doubtful; see the notes after them.", "electron_barrier_eV": 0.56, "hole_barrier_eV": 0.56, "hse06_band_gap_eV": 1.12, "interface_energy_J_per_m2": 0.81, "values_are": "means over the cells", "cells_without_a_result": 0, "barrier_standard_error_eV": 0.14, "barrier_standard_error_is": "from the 0.14 eV by which such a contact's cells usually scatter", "chemical_potentials_against_the_elements_eV": {"Si": 0.0, "Ti": -0.94, "Ni": -0.31}, "cells": [{"contact_face": "(0001)", "contact_strains_percent": [0.7, 0.7], "area_angstrom2": 89.7, "formula": "Ni97Si104Ti33", "electron_barrier_eV": 0.56, "hole_barrier_eV": 0.56, "interface_energy_J_per_m2": 0.81, "depth_of_the_deepest_atom_whose_bonding_differs_from_the_bulks_angstrom": 3.9, "k_mesh": [4, 4, 1], "largest_force_eV_per_angstrom": 0.089, "relaxation_settled": true, "thickest_mixed_layer_angstrom": 3.1, "contact_atoms": 130, "contact_atoms_over_3.6_angstrom_from_the_semiconductors": 85, "structure_from_the_learned_potential": {"lattice_angstrom": [[-1.923, 9.993, 0.0], [-7.693, -6.662, 0.0], [1.451, 6.675, 39.051]], "species": ["Ti", "Ti", "Ti", "Ti", "Ni", "Ni", "Ni", "Ni", "Ni", "Ni", "Ni", "Ni", "Ni", "Ni", "Ni", "Ni", "Ni", "Ni", "Ni", "Ni", "Ni", "Si", "Ni", "Ni", "Ni", "Ni", "Ni", "Ni", "Ti", "Ti", "Ti", "Ti", "Si", "Si", "Si", "Si", "Si", "Si", "Ti", "Si", "Si", "Si", "Si", "Si", "Si", "Si", "Si", "Si", "Si", "Si", "Si", "Si", "Si", "Si", "Si", "Si", "Si", "Si", "Si", "Si", "Si", "Si", "Si", "Si", "Si", "Si", "Si", "Si", "Si", "Si", "Si", "Si", "Si", "Si", "Si", "Si", "Si", "Si", "Si", "Si", "Si", "Si", "Si", "Si", "Si", "Si", "Si", "Si", "Si", "Si", "Si", "Si", "Si", "Si", "Si", "Si", "Si", "Si", "Si", "Si", "Si", "Si", "Si", "Si", "Si", "Si", "Si", "Si", "Si", "Si", "Si", "Si", "Si", "Si", "Si", "Si", "Si", "Si", "Si", "Si", "Si", "Si", "Si", "Ni", "Ni", "Si", "Ni", "Si", "Ni", "Si", "Si", "Si", "Si", "Si", "Si", "Si", "Si", "Si", "Ni", "Ni", "Ni", "Ni", "Ni", "Ni", "Ni", "Ti", "Ni", "Si", "Ni", "Ti", "Si", "Ni", "Ti", "Ti", "Ni", "Ti", "Ni", "Ti", "Ni", "Ni", "Ni", "Ni", "Ni", "Ni", "Ni", "Ni", "Ni", "Ti", "Ni", "Ti", "Ti", "Ti", "Ti", "Ti", "Ni", "Ni", "Ni", "Ni", "Ni", "Ni", "Ni", "Ni", "Ni", "Ni", "Ni", "Ni", "Ni", "Ni", "Ni", "Ni", "Ni", "Ni", "Ni", "Ni", "Ni", "Ni", "Ni", "Ni", "Ti", "Ti", "Ti", "Ti", "Ni", "Ni", "Ni", "Ni", "Ti", "Ti", "Ti", "Ti", "Ni", "Ni", "Ni", "Ni", "Ni", "Ni", "Ni", "Ni", "Ni", "Ni", "Ni", "Ni", "Ni", "Ni", "Ni", "Ni", "Ni", "Ni", "Ni", "Ni", "Ti", "Ti", "Ti", "Ti"], "cartesian_positions_angstrom": [[-8.094, 1.969, -14.36], [-4.238, 5.298, -14.214], [-7.126, -3.028, -14.2], [-3.288, 0.337, -14.179], [-5.65, 1.158, -14.144], [-0.934, -0.484, -14.124], [-4.695, -3.827, -14.086], [-2.28, 6.981, -14.11], [-2.837, -2.162, -14.089], [-6.705, -5.598, -14.05], [-5.194, -1.368, -14.062], [-7.618, -0.503, -14.061], [-3.78, 2.822, -14.001], [-1.803, 4.518, -13.993], [-6.163, 3.576, -14.01], [-1.339, 1.971, -13.985], [-7.089, 1.16, -12.222], [-1.732, 8.594, -12.249], [-6.122, -4.234, -12.172], [-3.717, 6.793, -12.199], [-5.695, 5.018, -12.084], [-7.554, 3.507, -12.072], [-4.832, 0.112, -12.087], [-6.632, -1.571, -12.076], [-3.256, 4.256, -12.02], [-2.808, 1.743, -11.985], [-0.803, 3.374, -11.977], [-2.267, -0.79, -12.018], [-4.238, -2.465, -11.979], [-1.315, 6.032, -11.912], [-0.413, 0.859, -11.322], [-5.204, 2.665, -11.176], [-6.783, -3.088, -10.466], [-4.254, 5.536, -10.458], [-6.527, -0.052, -10.445], [-3.413, 0.273, -10.431], [-2.942, 7.988, -10.44], [-2.289, 3.171, -10.34], [-8.127, 2.02, -9.937], [-5.782, 3.281, -8.517], [-0.069, 0.11, -8.469], [-3.905, 6.615, -8.324], [-7.565, -0.015, -8.264], [-5.897, -3.328, -8.286], [-3.816, 0.014, -8.172], [-2.023, 3.34, -8.081], [-1.94, 7.805, -7.584], [-7.7, 4.409, -7.547], [-3.903, -2.245, -7.513], [-5.728, 1.172, -7.421], [-3.976, 4.418, -7.42], [-7.759, -2.207, -7.423], [-1.908, 1.102, -7.408], [-7.693, -2.221, -5.104], [-1.923, 7.773, -5.104], [-5.77, 1.11, -5.104], [-7.693, 4.442, -5.104], [-1.923, 1.11, -5.104], [-3.846, 4.442, -5.104], [-3.846, -2.221, -5.104], [-5.77, -1.11, -4.318], [-7.693, 2.221, -4.318], [-3.846, 2.221, -4.318], [-5.77, 5.552, -4.318], [-7.693, -4.442, -4.318], [-1.923, 5.552, -4.318], [-1.923, -1.11, -4.318], [-5.77, -1.11, -1.963], [-7.693, 2.221, -1.963], [-3.846, 2.221, -1.963], [-5.77, 5.552, -1.963], [-7.693, -4.442, -1.963], [-1.923, 5.552, -1.963], [-1.923, -1.11, -1.963], [-3.846, 0.0, -1.178], [-5.77, 3.331, -1.178], [-1.923, 3.331, -1.178], [-3.846, 6.662, -1.178], [-5.77, -3.331, -1.178], [-7.693, 0.0, -1.178], [-1.923, 9.993, -1.178], [-3.846, 0.0, 1.178], [-5.77, 3.331, 1.178], [-1.923, 3.331, 1.178], [-3.846, 6.662, 1.178], [-5.77, -3.331, 1.178], [-7.693, 0.0, 1.178], [-1.923, 9.993, 1.178], [-1.923, 1.11, 1.963], [-3.846, 4.442, 1.963], [-7.693, -2.221, 1.963], [-1.923, 7.773, 1.963], [-3.846, -2.221, 1.963], [-5.77, 1.11, 1.963], [-7.693, 4.442, 1.963], [-1.923, 1.11, 4.318], [-3.846, 4.442, 4.318], [-7.693, -2.221, 4.318], [-1.923, 7.773, 4.318], [-3.846, -2.221, 4.318], [-5.77, 1.11, 4.318], [-7.693, 4.442, 4.318], [-7.693, -4.442, 5.104], [-1.923, 5.552, 5.104], [-5.77, -1.11, 5.104], [-7.693, 2.221, 5.104], [-1.923, -1.11, 5.104], [-3.846, 2.221, 5.104], [-5.77, 5.552, 5.104], [-3.906, 2.231, 7.43], [-1.983, 5.597, 7.439], [-5.809, 5.548, 7.474], [-7.74, 2.289, 7.462], [-5.882, -1.076, 7.487], [-1.899, -1.076, 7.48], [-7.674, -4.394, 7.489], [-1.965, 3.345, 8.119], [-3.852, 0.026, 8.219], [-3.893, 6.683, 8.272], [-5.788, 3.324, 8.304], [-7.767, 0.08, 8.306], [-7.689, -6.596, 8.449], [-5.761, -3.376, 8.528], [-5.07, -1.396, 9.688], [-7.188, -4.685, 10.274], [-1.65, 3.282, 10.436], [-3.387, 6.295, 10.441], [-1.089, 5.787, 10.473], [-6.076, 2.779, 10.491], [-4.18, 4.069, 10.563], [-2.962, 8.432, 10.589], [-6.585, 0.502, 10.568], [-4.028, 0.477, 10.597], [-1.563, 0.723, 10.603], [-3.625, -2.912, 10.629], [-6.84, 4.989, 10.706], [-6.846, -2.383, 10.711], [-8.458, 3.047, 10.751], [-3.141, 2.948, 12.315], [-7.32, -0.65, 12.392], [-5.191, 1.198, 12.431], [-7.529, 1.928, 12.492], [-2.334, 9.514, 12.5], [-4.281, 7.764, 12.499], [-2.803, 0.295, 12.529], [-4.81, -1.349, 12.538], [-8.088, 4.498, 12.62], [-3.802, 5.352, 12.624], [-6.214, 6.131, 12.675], [-1.856, 7.059, 12.695], [-1.402, 4.481, 12.775], [-6.67, -3.081, 12.782], [-0.82, 1.97, 12.772], [-5.692, 3.629, 12.865], [-5.709, -0.19, 14.57], [-3.745, 1.45, 14.569], [-3.249, -1.041, 14.6], [-8.557, 3.063, 14.637], [-8.023, 0.607, 14.641], [-2.852, 8.161, 14.657], [-2.339, 5.592, 14.67], [-1.379, 0.544, 14.657], [-6.17, 2.178, 14.677], [-1.849, 3.142, 14.69], [-4.172, 3.966, 14.697], [-5.204, -2.763, 14.714], [-6.704, 4.814, 14.749], [-4.772, 6.493, 14.753], [-7.061, -4.419, 14.764], [-7.51, -1.877, 14.789], [-0.877, 1.992, 16.778], [-4.715, -1.313, 16.724], [-1.83, 7.009, 16.741], [-5.672, 3.659, 16.767], [-1.361, 4.502, 16.741], [-5.182, 1.165, 16.707], [-2.309, 9.498, 16.724], [-6.164, 6.162, 16.774], [-8.083, 4.474, 16.772], [-4.239, 7.85, 16.733], [-7.11, -0.478, 16.739], [-3.273, 2.824, 16.714], [-6.629, -3.009, 16.779], [-2.799, 0.339, 16.696], [-7.596, 1.997, 16.728], [-3.747, 5.338, 16.744], [-8.526, -0.812, 18.783], [-4.675, 2.511, 18.784], [-7.564, -5.822, 18.804], [-3.716, -2.477, 18.787], [-8.066, -3.217, 18.798], [-4.213, 0.11, 18.775], [-9.022, 1.775, 18.788], [-5.171, 5.105, 18.797], [-6.21, -1.613, 18.788], [-2.371, 1.709, 18.784], [-7.172, 3.369, 18.804], [-3.326, 6.714, 18.785], [-5.677, -4.121, 18.832], [-1.825, -0.768, 18.799], [-6.631, 0.898, 18.805], [-2.793, 4.214, 18.804], [-6.647, -2.994, 20.84], [-2.792, 0.346, 20.84], [-7.604, 2.007, 20.859], [-3.753, 5.332, 20.843], [-0.868, 1.996, 20.838], [-4.715, -1.332, 20.812], [-1.831, 6.999, 20.83], [-5.677, 3.661, 20.842], [-8.082, 4.484, 20.868], [-4.23, 7.826, 20.835], [-7.127, -0.5, 20.834], [-3.275, 2.823, 20.85], [-1.349, 4.501, 20.842], [-5.186, 1.174, 20.844], [-2.3, 9.499, 20.857], [-6.144, 6.158, 20.842], [-5.217, -2.806, 22.843], [-1.369, 0.554, 22.91], [-6.179, 2.218, 22.913], [-2.335, 5.558, 22.888], [-7.057, -4.384, 22.897], [-3.188, -1.032, 22.85], [-8.036, 0.641, 22.89], [-4.173, 3.949, 22.89], [-6.672, 4.812, 22.907], [-2.813, 8.162, 22.886], [-5.743, -0.159, 22.849], [-1.868, 3.155, 22.883], [-7.605, -1.872, 22.919], [-3.76, 1.422, 22.966], [-8.564, 3.103, 23.016], [-4.702, 6.452, 22.928]]}, "structure_relaxed_in_r2scan": {"lattice_angstrom": [[-1.923, 9.993, 0.0], [-7.693, -6.662, 0.0], [1.454, 6.683, 39.078]], "species": ["Ti", "Ti", "Ti", "Ti", "Ni", "Ni", "Ni", "Ni", "Ni", "Ni", "Ni", "Ni", "Ni", "Ni", "Ni", "Ni", "Ni", "Ni", "Ni", "Ni", "Ni", "Si", "Ni", "Ni", "Ni", "Ni", "Ni", "Ni", "Ti", "Ti", "Ti", "Ti", "Si", "Si", "Si", "Si", "Si", "Si", "Ti", "Si", "Si", "Si", "Si", "Si", "Si", "Si", "Si", "Si", "Si", "Si", "Si", "Si", "Si", "Si", "Si", "Si", "Si", "Si", "Si", "Si", "Si", "Si", "Si", "Si", "Si", "Si", "Si", "Si", "Si", "Si", "Si", "Si", "Si", "Si", "Si", "Si", "Si", "Si", "Si", "Si", "Si", "Si", "Si", "Si", "Si", "Si", "Si", "Si", "Si", "Si", "Si", "Si", "Si", "Si", "Si", "Si", "Si", "Si", "Si", "Si", "Si", "Si", "Si", "Si", "Si", "Si", "Si", "Si", "Si", "Si", "Si", "Si", "Si", "Si", "Si", "Si", "Si", "Si", "Si", "Si", "Si", "Si", "Si", "Ni", "Ni", "Si", "Ni", "Si", "Ni", "Si", "Si", "Si", "Si", "Si", "Si", "Si", "Si", "Si", "Ni", "Ni", "Ni", "Ni", "Ni", "Ni", "Ni", "Ti", "Ni", "Si", "Ni", "Ti", "Si", "Ni", "Ti", "Ti", "Ni", "Ti", "Ni", "Ti", "Ni", "Ni", "Ni", "Ni", "Ni", "Ni", "Ni", "Ni", "Ni", "Ti", "Ni", "Ti", "Ti", "Ti", "Ti", "Ti", "Ni", "Ni", "Ni", "Ni", "Ni", "Ni", "Ni", "Ni", "Ni", "Ni", "Ni", "Ni", "Ni", "Ni", "Ni", "Ni", "Ni", "Ni", "Ni", "Ni", "Ni", "Ni", "Ni", "Ni", "Ti", "Ti", "Ti", "Ti", "Ni", "Ni", "Ni", "Ni", "Ti", "Ti", "Ti", "Ti", "Ni", "Ni", "Ni", "Ni", "Ni", "Ni", "Ni", "Ni", "Ni", "Ni", "Ni", "Ni", "Ni", "Ni", "Ni", "Ni", "Ni", "Ni", "Ni", "Ni", "Ti", "Ti", "Ti", "Ti"], "cartesian_positions_angstrom": [[-8.097, 1.957, -14.38], [-4.236, 5.288, -14.224], [-7.128, -3.033, -14.204], [-3.286, 0.332, -14.185], [-5.647, 1.145, -14.183], [-0.943, -0.5, -14.16], [-4.703, -3.842, -14.114], [-2.284, 6.985, -14.134], [-2.839, -2.18, -14.108], [-6.71, -5.613, -14.072], [-5.194, -1.379, -14.085], [-7.608, -0.511, -14.086], [-3.784, 2.814, -14.017], [-1.803, 4.513, -14.024], [-6.166, 3.556, -14.041], [-1.34, 1.957, -14.002], [-7.073, 1.171, -12.283], [-1.736, 8.618, -12.29], [-6.121, -4.254, -12.203], [-3.722, 6.777, -12.233], [-5.702, 4.997, -12.128], [-7.566, 3.482, -12.1], [-4.826, 0.116, -12.116], [-6.626, -1.578, -12.09], [-3.24, 4.269, -12.031], [-2.813, 1.748, -11.995], [-0.796, 3.38, -12.002], [-2.273, -0.807, -12.021], [-4.25, -2.468, -12.005], [-1.304, 6.062, -11.918], [-0.446, 0.87, -11.284], [-5.214, 2.673, -11.098], [-6.793, -3.122, -10.484], [-4.288, 5.516, -10.477], [-6.542, -0.022, -10.468], [-3.414, 0.281, -10.439], [-2.925, 7.954, -10.478], [-2.272, 3.161, -10.351], [-8.165, 1.986, -9.955], [-5.784, 3.292, -8.512], [-0.061, 0.148, -8.469], [-3.916, 6.595, -8.339], [-7.58, -0.029, -8.274], [-5.904, -3.331, -8.296], [-3.84, 0.014, -8.181], [-2.039, 3.333, -8.086], [-1.962, 7.808, -7.605], [-7.703, 4.411, -7.538], [-3.91, -2.249, -7.518], [-5.753, 1.176, -7.421], [-3.982, 4.409, -7.405], [-7.768, -2.221, -7.422], [-1.922, 1.094, -7.407], [-7.693, -2.221, -5.104], [-1.923, 7.773, -5.104], [-5.77, 1.11, -5.104], [-7.693, 4.442, -5.104], [-1.923, 1.11, -5.104], [-3.846, 4.442, -5.104], [-3.846, -2.221, -5.104], [-5.77, -1.11, -4.318], [-7.693, 2.221, -4.318], [-3.846, 2.221, -4.318], [-5.77, 5.552, -4.318], [-7.693, -4.442, -4.318], [-1.923, 5.552, -4.318], [-1.923, -1.11, -4.318], [-5.77, -1.11, -1.963], [-7.693, 2.221, -1.963], [-3.846, 2.221, -1.963], [-5.77, 5.552, -1.963], [-7.693, -4.442, -1.963], [-1.923, 5.552, -1.963], [-1.923, -1.11, -1.963], [-3.846, 0.0, -1.178], [-5.77, 3.331, -1.178], [-1.923, 3.331, -1.178], [-3.846, 6.662, -1.178], [-5.77, -3.331, -1.178], [-7.693, 0.0, -1.178], [-1.923, 9.993, -1.178], [-3.846, 0.0, 1.178], [-5.77, 3.331, 1.178], [-1.923, 3.331, 1.178], [-3.846, 6.662, 1.178], [-5.77, -3.331, 1.178], [-7.693, 0.0, 1.178], [-1.923, 9.993, 1.178], [-1.923, 1.11, 1.963], [-3.846, 4.442, 1.963], [-7.693, -2.221, 1.963], [-1.923, 7.773, 1.963], [-3.846, -2.221, 1.963], [-5.77, 1.11, 1.963], [-7.693, 4.442, 1.963], [-1.923, 1.11, 4.318], [-3.846, 4.442, 4.318], [-7.693, -2.221, 4.318], [-1.923, 7.773, 4.318], [-3.846, -2.221, 4.318], [-5.77, 1.11, 4.318], [-7.693, 4.442, 4.318], [-7.693, -4.442, 5.104], [-1.923, 5.552, 5.104], [-5.77, -1.11, 5.104], [-7.693, 2.221, 5.104], [-1.923, -1.11, 5.104], [-3.846, 2.221, 5.104], [-5.77, 5.552, 5.104], [-3.909, 2.241, 7.432], [-2.002, 5.606, 7.432], [-5.811, 5.563, 7.474], [-7.746, 2.293, 7.458], [-5.883, -1.074, 7.489], [-1.892, -1.049, 7.474], [-7.676, -4.36, 7.465], [-1.96, 3.358, 8.126], [-3.856, 0.036, 8.224], [-3.894, 6.712, 8.273], [-5.792, 3.327, 8.279], [-7.771, 0.074, 8.321], [-7.675, -6.561, 8.405], [-5.763, -3.379, 8.514], [-5.08, -1.382, 9.682], [-7.241, -4.709, 10.206], [-1.662, 3.266, 10.452], [-3.39, 6.302, 10.458], [-1.054, 5.821, 10.502], [-6.099, 2.816, 10.479], [-4.19, 4.06, 10.619], [-2.857, 8.411, 10.539], [-6.552, 0.555, 10.581], [-4.012, 0.442, 10.636], [-1.59, 0.67, 10.601], [-3.649, -2.908, 10.648], [-6.834, 5.021, 10.694], [-6.845, -2.418, 10.728], [-8.443, 3.057, 10.738], [-3.09, 2.953, 12.362], [-7.292, -0.602, 12.417], [-5.192, 1.196, 12.441], [-7.539, 1.937, 12.507], [-2.33, 9.498, 12.517], [-4.262, 7.782, 12.5], [-2.79, 0.294, 12.566], [-4.807, -1.352, 12.545], [-8.083, 4.503, 12.599], [-3.823, 5.366, 12.617], [-6.241, 6.162, 12.699], [-1.85, 7.058, 12.698], [-1.382, 4.49, 12.773], [-6.671, -3.053, 12.809], [-0.781, 1.962, 12.722], [-5.695, 3.647, 12.861], [-5.704, -0.189, 14.599], [-3.75, 1.454, 14.591], [-3.255, -1.045, 14.619], [-8.55, 3.07, 14.636], [-8.034, 0.601, 14.659], [-2.854, 8.155, 14.66], [-2.335, 5.582, 14.683], [-1.379, 0.549, 14.664], [-6.169, 2.178, 14.69], [-1.843, 3.132, 14.701], [-4.175, 3.956, 14.716], [-5.204, -2.755, 14.74], [-6.7, 4.81, 14.756], [-4.776, 6.49, 14.755], [-7.077, -4.421, 14.764], [-7.508, -1.866, 14.809], [-0.872, 1.984, 16.775], [-4.714, -1.325, 16.727], [-1.833, 7.001, 16.744], [-5.676, 3.655, 16.765], [-1.368, 4.488, 16.753], [-5.184, 1.158, 16.717], [-2.312, 9.49, 16.726], [-6.161, 6.154, 16.786], [-8.083, 4.469, 16.779], [-4.237, 7.844, 16.745], [-7.111, -0.484, 16.76], [-3.272, 2.822, 16.722], [-6.633, -3.018, 16.792], [-2.798, 0.333, 16.706], [-7.597, 1.986, 16.732], [-3.745, 5.326, 16.756], [-8.531, -0.814, 18.789], [-4.677, 2.509, 18.789], [-7.567, -5.82, 18.808], [-3.718, -2.48, 18.794], [-8.068, -3.23, 18.806], [-4.214, 0.104, 18.779], [-9.022, 1.769, 18.792], [-5.173, 5.093, 18.805], [-6.204, -1.619, 18.797], [-2.362, 1.707, 18.788], [-7.164, 3.366, 18.808], [-3.319, 6.709, 18.79], [-5.676, -4.127, 18.845], [-1.825, -0.772, 18.807], [-6.631, 0.895, 18.817], [-2.795, 4.209, 18.819], [-6.647, -2.995, 20.85], [-2.792, 0.344, 20.846], [-7.604, 2.006, 20.869], [-3.752, 5.329, 20.852], [-0.867, 1.994, 20.842], [-4.713, -1.332, 20.808], [-1.83, 6.996, 20.834], [-5.675, 3.658, 20.848], [-8.08, 4.481, 20.878], [-4.228, 7.824, 20.84], [-7.128, -0.502, 20.84], [-3.274, 2.819, 20.858], [-1.349, 4.499, 20.85], [-5.186, 1.171, 20.85], [-2.298, 9.496, 20.866], [-6.141, 6.156, 20.85], [-5.214, -2.803, 22.852], [-1.367, 0.556, 22.912], [-6.178, 2.216, 22.922], [-2.331, 5.56, 22.898], [-7.06, -4.386, 22.905], [-3.194, -1.039, 22.847], [-8.045, 0.636, 22.892], [-4.176, 3.944, 22.896], [-6.666, 4.805, 22.915], [-2.806, 8.153, 22.885], [-5.738, -0.169, 22.849], [-1.864, 3.145, 22.888], [-7.606, -1.875, 22.928], [-3.761, 1.415, 22.974], [-8.563, 3.1, 23.042], [-4.699, 6.448, 22.936]]}}], "notes_on_the_results": {"notes": ["the chemical potentials given are in the middle of the range that the two crystals allow; the search could add or remove atoms at those, as if from a reservoir, and the interface energy includes what that gained; had the two crystals been their only source, with pure elements left over, the same cells would give about 0.9 J/m², or less if those elements reacted in turn", "in its cell the two crystals have mixed, so the interface isn't abrupt: the barrier there is that of the mixed layer found, and not of the contact's own crystal and face, and the interface energy includes the heat of that reaction, as far as this thin cell and short search let it go"]}, "run_times": ["structure search with the learned potential PET-MAD (234 atoms): 1,635 s on 16 vCPUs (AMD EPYC).", "r²SCAN relaxation in our DFT code (234 atoms): 383 s on 16 vCPUs (Intel Xeon).", "r²SCAN single point in our DFT code (234 atoms): 1,170 s on 60 vCPUs (AMD EPYC)."]}